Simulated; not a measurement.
{"material": "amorphous Hf₀.₉Sc₀.₁O₁.₉₅ on 4H-SiC", "family": "amorphous insulators on GaN and silicon carbide", "design": {"channel": "4H-SiC", "host": "Hf", "guest": "Sc", "share": 0.1, "nitrogen": 0}, "what": "one periodic stack of amorphous Hf₀.₉Sc₀.₁O₁.₉₅ and 4H-SiC(0001), with two interfaces", "formula": "Hf32Sc4C120H24O82Si120", "method": "Quenched from the melt with the learned potential PET-MAD, and partly relaxed in r²SCAN with the channel's inner planes held. The barriers use this stack's line-up, HSE06 edges for the channel, and dielectric-dependent PBE0 edges for the vibrating glass. The channel is two mirrored halves, whose backs are capped with hydrogen and face each other across a gap.", "check_against_measurements": {"summary": "Barriers for holes were compared with 18 photoemission values from three groups, mostly of simple oxides on GaN. A change of insulator within one group's values was 0.63 eV off, against 1.03 eV for predicting no change, but among the metal oxides alone it was hardly better than predicting no change. Barriers for electrons failed the same check (1.6 eV off, no better than no change), and oxynitrides, the interface's own dipole and the other properties are unchecked.", "properties": {"barrier for holes": {"bar": "missed, with an error in a change of 0.63 eV, where 0.5 was allowed and predicting no change gives 1.03", "least_change_taken_as_resolved": "0.65 eV"}}, "failed": {"barrier for electrons": "an error in a change of 1.63 eV, against a bar of 0.50 and 1.60 for predicting no change"}}, "known_limit": "Against 12 measured cases on GaN and SiC, ten of this method's conduction edges were within about 0.8 eV, as often high as low. MgO's was about 3 eV too low, and that of an oxide of Al and Ti 1.5 eV too high. So a change in the barrier for electrons between insulators was no better than predicting none.", "caveats": ["By our own rule, a cell is partly crystallised if its cations' strongest Bragg peak is over half a perfect crystal's. Glassy ones have 0.15 to 0.4 of it, and some lie between.", "The hybrid's gaps of these glasses can miss those of real films by about 2 eV either way. Silica's is 9.9 eV against a measured 8.9 (Afanas'ev and Stesmans, 2000), and MgO's barriers on GaN are 2.3 eV for holes and 0.1 for electrons, against a measured 1.2 and 2.8 (Supardan and colleagues, 2019)."], "against_photoemission": "This very pair wasn't compared. In the check's HfO₂ on 4H-SiC, the insulator's conduction edge over the channel's valence edge is 0.23 eV above one group's measured value, and the barrier for holes is 0.57 eV above one group's measured value. This design may miss by another amount.", "quench_ps": 13.8, "partly_crystallised": false, "strongest_bragg_peak_of_the_cations": 0.436, "barriers_ev": {"electrons": 0.89, "holes": 2.031}, "r2scan_gap_at_one_k_point_ev": 2.638, "largest_force_left_ev_angstrom": 0.052, "structure_from_learned_potential": {"lattice_angstrom": [[9.228, 5.328, 0.0], [-9.228, 5.328, 0.0], [0.0, 0.0, 46.215]], "sites_fractional": [["Si", 0.001, 0.5104, 0.5938], ["Si", 0.1691, 0.8376, 0.5935], ["Si", 0.0041, 0.0037, 0.5934], ["Si", 0.168, 0.3369, 0.5936], ["Si", 0.3339, 0.6673, 0.5935], ["Si", 0.3349, 0.1706, 0.5922], ["Si", 0.503, 0.5054, 0.5917], ["Si", 0.6713, 0.8401, 0.5913], ["Si", 0.5022, 0.0037, 0.5932], ["Si", 0.6704, 0.3418, 0.594], ["Si", 0.8357, 0.6734, 0.5918], ["Si", 0.8343, 0.1723, 0.5942], ["C", 0.1696, 0.6711, 0.5799], ["C", 0.3356, 0.0027, 0.5795], ["C", 0.1673, 0.1705, 0.5794], ["C", 0.3337, 0.5023, 0.5794], ["C", 0.5006, 0.835, 0.5798], ["C", 0.5027, 0.3376, 0.5796], ["C", 0.6695, 0.6725, 0.5786], ["C", 0.8384, 0.0076, 0.5795], ["C", 0.6686, 0.1721, 0.5803], ["C", 0.8353, 0.5062, 0.5791], ["C", 0.0033, 0.8379, 0.5792], ["C", 0.0004, 0.3398, 0.5811], ["Si", 0.167, 0.6673, 0.5388], ["Si", 0.3336, 0.0001, 0.5386], ["Si", 0.1664, 0.1672, 0.5386], ["Si", 0.3329, 0.5001, 0.5385], ["Si", 0.4995, 0.8333, 0.5386], ["Si", 0.5006, 0.3338, 0.5386], ["Si", 0.6672, 0.6676, 0.538], ["Si", 0.8346, 0.0018, 0.5385], ["Si", 0.6671, 0.1678, 0.539], ["Si", 0.8337, 0.5009, 0.5385], ["Si", 0.0008, 0.8342, 0.5385], ["Si", 0.9997, 0.3344, 0.5392], ["C", 0.1667, 0.5, 0.525], ["C", 0.3333, 0.8333, 0.525], ["C", 0.1667, 1.0, 0.525], ["C", 0.3333, 0.3333, 0.525], ["C", 0.5, 0.6667, 0.525], ["C", 0.5, 0.1667, 0.525], ["C", 0.6667, 0.5, 0.525], ["C", 0.8333, 0.8333, 0.525], ["C", 0.6667, 1.0, 0.525], ["C", 0.8333, 0.3333, 0.525], ["C", 0.0, 0.6667, 0.525], ["C", 0.0, 0.1667, 0.525], ["Si", 0.1667, 0.5, 0.484], ["Si", 0.3333, 0.8333, 0.484], ["Si", 0.1667, 1.0, 0.484], ["Si", 0.3333, 0.3333, 0.484], ["Si", 0.5, 0.6667, 0.484], ["Si", 0.5, 0.1667, 0.484], ["Si", 0.6667, 0.5, 0.484], ["Si", 0.8333, 0.8333, 0.484], ["Si", 0.6667, 1.0, 0.484], ["Si", 0.8333, 0.3333, 0.484], ["Si", 0.0, 0.6667, 0.484], ["Si", 0.0, 0.1667, 0.484], ["C", 0.1667, 0.6667, 0.4704], ["C", 0.3333, 0.0, 0.4704], ["C", 0.1667, 0.1667, 0.4704], ["C", 0.3333, 0.5, 0.4704], ["C", 0.5, 0.8333, 0.4704], ["C", 0.5, 0.3333, 0.4704], ["C", 0.6667, 0.6667, 0.4704], ["C", 0.8333, 0.0, 0.4704], ["C", 0.6667, 0.1667, 0.4704], ["C", 0.8333, 0.5, 0.4704], ["C", 0.0, 0.8333, 0.4704], ["C", 0.0, 0.3333, 0.4704], ["Si", 0.1667, 0.6667, 0.4295], ["Si", 0.3333, 0.0, 0.4295], ["Si", 0.1667, 0.1667, 0.4295], ["Si", 0.3333, 0.5, 0.4295], ["Si", 0.5, 0.8333, 0.4295], ["Si", 0.5, 0.3333, 0.4295], ["Si", 0.6667, 0.6667, 0.4295], ["Si", 0.8333, 0.0, 0.4295], ["Si", 0.6667, 0.1667, 0.4295], ["Si", 0.8333, 0.5, 0.4295], ["Si", 0.0, 0.8333, 0.4295], ["Si", 0.0, 0.3333, 0.4295], ["C", 1.0, 0.5, 0.416], ["C", 0.1667, 0.8333, 0.416], ["C", 0.0, 0.0, 0.416], ["C", 0.1667, 0.3333, 0.416], ["C", 0.3333, 0.6667, 0.416], ["C", 0.3333, 0.1667, 0.416], ["C", 0.5, 0.5, 0.416], ["C", 0.6667, 0.8333, 0.416], ["C", 0.5, 1.0, 0.416], ["C", 0.6667, 0.3333, 0.416], ["C", 0.8333, 0.6667, 0.416], ["C", 0.8333, 0.1667, 0.416], ["Si", 1.0, 0.5, 0.375], ["Si", 0.1667, 0.8333, 0.375], ["Si", 0.0, 0.0, 0.375], ["Si", 0.1667, 0.3333, 0.375], ["Si", 0.3333, 0.6667, 0.375], ["Si", 0.3333, 0.1667, 0.375], ["Si", 0.5, 0.5, 0.375], ["Si", 0.6667, 0.8333, 0.375], ["Si", 0.5, 1.0, 0.375], ["Si", 0.6667, 0.3333, 0.375], ["Si", 0.8333, 0.6667, 0.375], ["Si", 0.8333, 0.1667, 0.375], ["C", 0.1667, 0.6667, 0.3614], ["C", 0.3333, 0.0, 0.3614], ["C", 0.1667, 0.1667, 0.3614], ["C", 0.3333, 0.5, 0.3614], ["C", 0.5, 0.8333, 0.3614], ["C", 0.5, 0.3333, 0.3614], ["C", 0.6667, 0.6667, 0.3614], ["C", 0.8333, 0.0, 0.3614], ["C", 0.6667, 0.1667, 0.3614], ["C", 0.8333, 0.5, 0.3614], ["C", 0.0, 0.8333, 0.3614], ["C", 0.0, 0.3333, 0.3614], ["H", 0.1667, 0.6667, 0.3382], ["H", 0.3333, 0.0, 0.3382], ["H", 0.1667, 0.1667, 0.3382], ["H", 0.3333, 0.5, 0.3382], ["H", 0.5, 0.8333, 0.3382], ["H", 0.5, 0.3333, 0.3382], ["H", 0.6667, 0.6667, 0.3382], ["H", 0.8333, 0.0, 0.3382], ["H", 0.6667, 0.1667, 0.3382], ["H", 0.8333, 0.5, 0.3382], ["H", 0.0, 0.8333, 0.3382], ["H", 0.0, 0.3333, 0.3382], ["Si", 0.9951, 0.4999, 0.9984], ["Si", 0.1628, 0.8309, 0.0001], ["Si", 0.9975, 0.0017, 0.0006], ["Si", 0.1637, 0.3344, 0.9996], ["Si", 0.3316, 0.6688, 0.0001], ["Si", 0.3249, 0.1614, 0.9982], ["Si", 0.4924, 0.4988, 0.0001], ["Si", 0.6639, 0.8355, 0.9994], ["Si", 0.4989, 0.0028, 0.0006], ["Si", 0.6623, 0.3364, 0.9986], ["Si", 0.8315, 0.6688, 0.0004], ["Si", 0.8323, 0.167, 0.9986], ["C", 0.1632, 0.665, 0.013], ["C", 0.3297, 0.9994, 0.0134], ["C", 0.1639, 0.1677, 0.0133], ["C", 0.33, 0.5014, 0.0137], ["C", 0.4984, 0.8345, 0.0137], ["C", 0.4929, 0.331, 0.0123], ["C", 0.662, 0.6663, 0.0128], ["C", 0.8307, 0.0003, 0.0135], ["C", 0.667, 0.171, 0.0124], ["C", 0.8304, 0.501, 0.0132], ["C", 0.9976, 0.8344, 0.0137], ["C", 0.9969, 0.3342, 0.0126], ["Si", 0.1659, 0.6661, 0.0542], ["Si", 0.3326, 0.0001, 0.0542], ["Si", 0.1665, 0.1669, 0.0543], ["Si", 0.3329, 0.5002, 0.0545], ["Si", 0.4998, 0.8334, 0.0545], ["Si", 0.4984, 0.3325, 0.0539], ["Si", 0.6657, 0.6666, 0.0542], ["Si", 0.8328, 0.0002, 0.0543], ["Si", 0.6672, 0.1679, 0.0539], ["Si", 0.8329, 0.4999, 0.0541], ["Si", 0.9997, 0.8335, 0.0545], ["Si", 0.9992, 0.3334, 0.0539], ["C", 0.1667, 0.5, 0.068], ["C", 0.3333, 0.8333, 0.068], ["C", 0.1667, 1.0, 0.068], ["C", 0.3333, 0.3333, 0.068], ["C", 0.5, 0.6667, 0.068], ["C", 0.5, 0.1667, 0.068], ["C", 0.6667, 0.5, 0.068], ["C", 0.8333, 0.8333, 0.068], ["C", 0.6667, 1.0, 0.068], ["C", 0.8333, 0.3333, 0.068], ["C", 0.0, 0.6667, 0.068], ["C", 0.0, 0.1667, 0.068], ["Si", 0.1667, 0.5, 0.109], ["Si", 0.3333, 0.8333, 0.109], ["Si", 0.1667, 1.0, 0.109], ["Si", 0.3333, 0.3333, 0.109], ["Si", 0.5, 0.6667, 0.109], ["Si", 0.5, 0.1667, 0.109], ["Si", 0.6667, 0.5, 0.109], ["Si", 0.8333, 0.8333, 0.109], ["Si", 0.6667, 1.0, 0.109], ["Si", 0.8333, 0.3333, 0.109], ["Si", 0.0, 0.6667, 0.109], ["Si", 0.0, 0.1667, 0.109], ["C", 0.1667, 0.6667, 0.1226], ["C", 0.3333, 0.0, 0.1226], ["C", 0.1667, 0.1667, 0.1226], ["C", 0.3333, 0.5, 0.1226], ["C", 0.5, 0.8333, 0.1226], ["C", 0.5, 0.3333, 0.1226], ["C", 0.6667, 0.6667, 0.1226], ["C", 0.8333, 0.0, 0.1226], ["C", 0.6667, 0.1667, 0.1226], ["C", 0.8333, 0.5, 0.1226], ["C", 0.0, 0.8333, 0.1226], ["C", 0.0, 0.3333, 0.1226], ["Si", 0.1667, 0.6667, 0.1635], ["Si", 0.3333, 0.0, 0.1635], ["Si", 0.1667, 0.1667, 0.1635], ["Si", 0.3333, 0.5, 0.1635], ["Si", 0.5, 0.8333, 0.1635], ["Si", 0.5, 0.3333, 0.1635], ["Si", 0.6667, 0.6667, 0.1635], ["Si", 0.8333, 0.0, 0.1635], ["Si", 0.6667, 0.1667, 0.1635], ["Si", 0.8333, 0.5, 0.1635], ["Si", 0.0, 0.8333, 0.1635], ["Si", 0.0, 0.3333, 0.1635], ["C", 1.0, 0.5, 0.1769], ["C", 0.1667, 0.8333, 0.1769], ["C", 0.0, 0.0, 0.1769], ["C", 0.1667, 0.3333, 0.1769], ["C", 0.3333, 0.6667, 0.1769], ["C", 0.3333, 0.1667, 0.1769], ["C", 0.5, 0.5, 0.1769], ["C", 0.6667, 0.8333, 0.1769], ["C", 0.5, 1.0, 0.1769], ["C", 0.6667, 0.3333, 0.1769], ["C", 0.8333, 0.6667, 0.1769], ["C", 0.8333, 0.1667, 0.1769], ["Si", 1.0, 0.5, 0.2179], ["Si", 0.1667, 0.8333, 0.2179], ["Si", 0.0, 0.0, 0.2179], ["Si", 0.1667, 0.3333, 0.2179], ["Si", 0.3333, 0.6667, 0.2179], ["Si", 0.3333, 0.1667, 0.2179], ["Si", 0.5, 0.5, 0.2179], ["Si", 0.6667, 0.8333, 0.2179], ["Si", 0.5, 1.0, 0.2179], ["Si", 0.6667, 0.3333, 0.2179], ["Si", 0.8333, 0.6667, 0.2179], ["Si", 0.8333, 0.1667, 0.2179], ["C", 0.1667, 0.6667, 0.2316], ["C", 0.3333, 0.0, 0.2316], ["C", 0.1667, 0.1667, 0.2316], ["C", 0.3333, 0.5, 0.2316], ["C", 0.5, 0.8333, 0.2316], ["C", 0.5, 0.3333, 0.2316], ["C", 0.6667, 0.6667, 0.2316], ["C", 0.8333, 0.0, 0.2316], ["C", 0.6667, 0.1667, 0.2316], ["C", 0.8333, 0.5, 0.2316], ["C", 0.0, 0.8333, 0.2316], ["C", 0.0, 0.3333, 0.2316], ["H", 0.1667, 0.6667, 0.2547], ["H", 0.3333, 0.0, 0.2547], ["H", 0.1667, 0.1667, 0.2547], ["H", 0.3333, 0.5, 0.2547], ["H", 0.5, 0.8333, 0.2547], ["H", 0.5, 0.3333, 0.2547], ["H", 0.6667, 0.6667, 0.2547], ["H", 0.8333, 0.0, 0.2547], ["H", 0.6667, 0.1667, 0.2547], ["H", 0.8333, 0.5, 0.2547], ["H", 0.0, 0.8333, 0.2547], ["H", 0.0, 0.3333, 0.2547], ["O", 0.8308, 0.1672, 0.6308], ["Hf", 0.0569, 0.1105, 0.7193], ["O", 0.7319, 0.2538, 0.8322], ["O", 0.3263, 0.6566, 0.6298], ["O", 0.325, 0.8989, 0.9151], ["O", 0.4273, 0.6747, 0.9132], ["O", 0.6897, 0.3674, 0.6289], ["Hf", 0.3137, 0.49, 0.936], ["O", 0.6052, 0.7674, 0.6752], ["Hf", 0.8268, 0.5198, 0.6571], ["O", 0.8447, 0.0251, 0.6734], ["O", 0.8243, 0.6701, 0.9646], ["Hf", 0.4618, 0.8553, 0.9358], ["O", 0.9509, 0.1436, 0.9012], ["O", 0.3395, 0.6715, 0.9642], ["O", 0.006, 0.621, 0.6864], ["O", 0.6494, 0.6311, 0.9046], ["Hf", 0.2325, 0.8558, 0.8755], ["O", 0.9037, 0.4506, 0.7973], ["Hf", 0.1431, 0.9604, 0.815], ["O", 0.3256, 0.1606, 0.6269], ["O", 0.1739, 0.8701, 0.7318], ["O", 0.6194, 0.7971, 0.7475], ["Hf", 0.5145, 0.189, 0.8256], ["O", 0.9215, 0.9092, 0.7378], ["Hf", 0.0899, 0.3377, 0.8814], ["O", 0.4999, 0.0006, 0.9657], ["O", 0.6672, 0.8464, 0.9636], ["O", 0.6862, 0.8551, 0.627], ["O", 0.7621, 0.6544, 0.7891], ["O", 0.5995, 0.4517, 0.7414], ["Hf", 0.8393, 0.6842, 0.8842], ["O", 0.2899, 0.3637, 0.9005], ["O", 0.0214, 0.9118, 0.6824], ["O", 0.7779, 0.0453, 0.7785], ["O", 0.3244, 0.1371, 0.7981], ["O", 0.7993, 0.5677, 0.8481], ["O", 0.5543, 0.9755, 0.6955], ["O", 0.6494, 0.9383, 0.9116], ["O", 0.7847, 0.4979, 0.9105], ["Sc", 0.3265, 0.2384, 0.8731], ["Hf", 0.9636, 0.4241, 0.7171], ["Hf", 0.0176, 0.2381, 0.6613], ["O", 0.6555, 0.3568, 0.9636], ["O", 0.97, 0.2323, 0.713], ["O", 0.4604, 0.6056, 0.8485], ["Sc", 0.5728, 0.7583, 0.8817], ["O", 0.3359, 0.0429, 0.8494], ["Hf", 0.4338, 0.571, 0.6604], ["O", 0.1226, 0.6724, 0.8474], ["O", 0.9823, 0.9787, 0.8017], ["O", 0.1636, 0.3361, 0.629], ["O", 0.0008, 0.5395, 0.6295], ["O", 0.834, 0.6823, 0.6278], ["Hf", 0.7744, 0.4965, 0.7684], ["Hf", 0.5071, 0.7847, 0.7138], ["O", 0.0429, 0.7156, 0.9019], ["O", 0.3924, 0.8083, 0.8623], ["Hf", 0.4051, 0.2923, 0.7676], ["Hf", 0.2913, 0.64, 0.835], ["O", 0.7378, 0.3736, 0.6897], ["Hf", 0.1767, 0.717, 0.7604], ["O", 0.6237, 0.7765, 0.8055], ["O", 0.0066, 0.9936, 0.6293], ["O", 0.9293, 0.3957, 0.8821], ["O", 0.3908, 0.144, 0.6845], ["O", 0.6062, 0.3294, 0.7908], ["O", 0.1199, 0.4352, 0.8421], ["Hf", 0.9809, 0.523, 0.9207], ["O", 0.2976, 0.1362, 0.9628], ["Sc", 0.9628, 0.7613, 0.7138], ["O", 0.1763, 0.3469, 0.9646], ["Sc", 0.5283, 0.865, 0.7821], ["O", 0.5088, 0.5217, 0.6266], ["O", 0.0576, 0.4291, 0.6751], ["O", 0.1513, 0.8255, 0.9648], ["O", 0.5172, 0.0004, 0.6284], ["O", 0.2239, 0.2214, 0.7437], ["O", 0.4943, 0.3499, 0.8448], ["Hf", 0.9217, 0.4723, 0.8412], ["O", 0.798, 0.3178, 0.7486], ["O", 0.4607, 0.1762, 0.7368], ["O", 0.1353, 0.19, 0.8564], ["O", 0.8393, 0.1549, 0.9631], ["O", 0.2668, 0.8747, 0.6775], ["Hf", 0.5822, 0.5673, 0.8198], ["O", 0.3175, 0.7126, 0.7941], ["Hf", 0.8083, 0.8675, 0.7776], ["Hf", 0.9923, 0.0035, 0.8773], ["O", 0.4574, 0.4476, 0.6873], ["O", 0.7887, 0.8378, 0.8665], ["O", 0.1376, 0.5352, 0.7396], ["O", 0.1144, 0.8005, 0.7918], ["O", 0.9866, 0.5017, 0.9631], ["Hf", 0.5441, 0.3366, 0.7043], ["O", 0.2011, 0.0501, 0.8975], ["O", 0.9981, 0.0015, 0.9644], ["O", 0.3931, 0.8405, 0.7423], ["O", 0.1704, 0.8379, 0.6292], ["O", 0.1524, 0.1789, 0.6792], ["Hf", 0.8349, 0.8351, 0.658], ["O", 0.7852, 0.6575, 0.6821], ["O", 0.0507, 0.8719, 0.8553], ["O", 0.1464, 0.4871, 0.9139], ["O", 0.9466, 0.6114, 0.7427], ["O", 0.546, 0.0568, 0.7949], ["O", 0.3307, 0.6516, 0.6872], ["Hf", 0.7567, 0.2141, 0.7877], ["Hf", 0.2139, 0.0264, 0.6582], ["Hf", 0.6526, 0.9881, 0.6559], ["O", 0.9362, 0.8915, 0.9156], ["Hf", 0.6689, 0.525, 0.9415], ["O", 0.4351, 0.4619, 0.7915], ["Hf", 0.3718, 0.9895, 0.7145], ["Hf", 0.1496, 0.9717, 0.9391], ["O", 0.4849, 0.4996, 0.963], ["Hf", 0.1808, 0.6725, 0.6606], ["Hf", 0.8288, 0.0033, 0.9369]]}, "structure_after_r2scan": {"lattice_angstrom": [[9.228, 5.328, 0.0], [-9.228, 5.328, 0.0], [0.0, 0.0, 46.215]], "sites_fractional": [["Si", 0.0017, 0.5065, 0.5937], ["Si", 0.1693, 0.8343, 0.5934], ["Si", 0.0037, 0.0004, 0.5937], ["Si", 0.1704, 0.3348, 0.594], ["Si", 0.3347, 0.6646, 0.5934], ["Si", 0.3352, 0.1672, 0.5927], ["Si", 0.5038, 0.5025, 0.5917], ["Si", 0.6716, 0.8363, 0.5912], ["Si", 0.5028, 0.0009, 0.5934], ["Si", 0.6702, 0.3379, 0.5941], ["Si", 0.8361, 0.6696, 0.5919], ["Si", 0.8341, 0.168, 0.5942], ["C", 0.1699, 0.6682, 0.5799], ["C", 0.3361, 0.0003, 0.5797], ["C", 0.1678, 0.1679, 0.5798], ["C", 0.3348, 0.4999, 0.5794], ["C", 0.5013, 0.8328, 0.5798], ["C", 0.5026, 0.3344, 0.5797], ["C", 0.6702, 0.6694, 0.5786], ["C", 0.8382, 0.0042, 0.5795], ["C", 0.669, 0.1692, 0.5804], ["C", 0.8356, 0.5028, 0.5793], ["C", 0.0032, 0.8351, 0.5794], ["C", 0.0016, 0.3364, 0.5815], ["Si", 0.1671, 0.6668, 0.5388], ["Si", 0.3338, 0.9997, 0.5387], ["Si", 0.1665, 0.1667, 0.5388], ["Si", 0.333, 0.4996, 0.5385], ["Si", 0.4997, 0.8328, 0.5386], ["Si", 0.5004, 0.3331, 0.5387], ["Si", 0.6674, 0.6671, 0.538], ["Si", 0.8347, 0.0012, 0.5386], ["Si", 0.6671, 0.1673, 0.539], ["Si", 0.8337, 0.5003, 0.5385], ["Si", 0.0007, 0.8338, 0.5385], ["Si", 1.0, 0.3337, 0.5393], ["C", 0.1667, 0.5, 0.525], ["C", 0.3333, 0.8333, 0.525], ["C", 0.1667, 1.0, 0.525], ["C", 0.3333, 0.3333, 0.525], ["C", 0.5, 0.6667, 0.525], ["C", 0.5, 0.1667, 0.525], ["C", 0.6667, 0.5, 0.525], ["C", 0.8333, 0.8333, 0.525], ["C", 0.6667, 1.0, 0.525], ["C", 0.8333, 0.3333, 0.525], ["C", 0.0, 0.6667, 0.525], ["C", 0.0, 0.1667, 0.525], ["Si", 0.1667, 0.5, 0.484], ["Si", 0.3333, 0.8333, 0.484], ["Si", 0.1667, 1.0, 0.484], ["Si", 0.3333, 0.3333, 0.484], ["Si", 0.5, 0.6667, 0.484], ["Si", 0.5, 0.1667, 0.484], ["Si", 0.6667, 0.5, 0.484], ["Si", 0.8333, 0.8333, 0.484], ["Si", 0.6667, 1.0, 0.484], ["Si", 0.8333, 0.3333, 0.484], ["Si", 0.0, 0.6667, 0.484], ["Si", 0.0, 0.1667, 0.484], ["C", 0.1667, 0.6667, 0.4704], ["C", 0.3333, 0.0, 0.4704], ["C", 0.1667, 0.1667, 0.4704], ["C", 0.3333, 0.5, 0.4704], ["C", 0.5, 0.8333, 0.4704], ["C", 0.5, 0.3333, 0.4704], ["C", 0.6667, 0.6667, 0.4704], ["C", 0.8333, 0.0, 0.4704], ["C", 0.6667, 0.1667, 0.4704], ["C", 0.8333, 0.5, 0.4704], ["C", 0.0, 0.8333, 0.4704], ["C", 0.0, 0.3333, 0.4704], ["Si", 0.1667, 0.6667, 0.4295], ["Si", 0.3333, 0.0, 0.4295], ["Si", 0.1667, 0.1667, 0.4295], ["Si", 0.3333, 0.5, 0.4295], ["Si", 0.5, 0.8333, 0.4295], ["Si", 0.5, 0.3333, 0.4295], ["Si", 0.6667, 0.6667, 0.4295], ["Si", 0.8333, 0.0, 0.4295], ["Si", 0.6667, 0.1667, 0.4295], ["Si", 0.8333, 0.5, 0.4295], ["Si", 0.0, 0.8333, 0.4295], ["Si", 0.0, 0.3333, 0.4295], ["C", 1.0, 0.5, 0.416], ["C", 0.1667, 0.8333, 0.416], ["C", 0.0, 0.0, 0.416], ["C", 0.1667, 0.3333, 0.416], ["C", 0.3333, 0.6667, 0.416], ["C", 0.3333, 0.1667, 0.416], ["C", 0.5, 0.5, 0.416], ["C", 0.6667, 0.8333, 0.416], ["C", 0.5, 1.0, 0.416], ["C", 0.6667, 0.3333, 0.416], ["C", 0.8333, 0.6667, 0.416], ["C", 0.8333, 0.1667, 0.416], ["Si", 1.0, 0.5, 0.375], ["Si", 0.1667, 0.8333, 0.375], ["Si", 0.0, 0.0, 0.375], ["Si", 0.1667, 0.3333, 0.375], ["Si", 0.3333, 0.6667, 0.375], ["Si", 0.3333, 0.1667, 0.375], ["Si", 0.5, 0.5, 0.375], ["Si", 0.6667, 0.8333, 0.375], ["Si", 0.5, 1.0, 0.375], ["Si", 0.6667, 0.3333, 0.375], ["Si", 0.8333, 0.6667, 0.375], ["Si", 0.8333, 0.1667, 0.375], ["C", 0.1667, 0.6667, 0.3614], ["C", 0.3333, 0.0, 0.3614], ["C", 0.1667, 0.1667, 0.3614], ["C", 0.3333, 0.5, 0.3614], ["C", 0.5, 0.8333, 0.3614], ["C", 0.5, 0.3333, 0.3614], ["C", 0.6667, 0.6667, 0.3614], ["C", 0.8333, 0.0, 0.3614], ["C", 0.6667, 0.1667, 0.3614], ["C", 0.8333, 0.5, 0.3614], ["C", 0.0, 0.8333, 0.3614], ["C", 0.0, 0.3333, 0.3614], ["H", 0.1667, 0.6667, 0.3382], ["H", 0.3333, 0.0, 0.3382], ["H", 0.1667, 0.1667, 0.3382], ["H", 0.3333, 0.5, 0.3382], ["H", 0.5, 0.8333, 0.3382], ["H", 0.5, 0.3333, 0.3382], ["H", 0.6667, 0.6667, 0.3382], ["H", 0.8333, 0.0, 0.3382], ["H", 0.6667, 0.1667, 0.3382], ["H", 0.8333, 0.5, 0.3382], ["H", 0.0, 0.8333, 0.3382], ["H", 0.0, 0.3333, 0.3382], ["Si", 0.9954, 0.497, 0.9988], ["Si", 0.1633, 0.8287, 0.0005], ["Si", 0.9979, 0.9989, 0.0009], ["Si", 0.1639, 0.3318, 0.9999], ["Si", 0.3317, 0.6652, 0.0002], ["Si", 0.3253, 0.159, 0.9987], ["Si", 0.4935, 0.496, 0.0004], ["Si", 0.6637, 0.8324, 0.9998], ["Si", 0.4982, 0.9989, 0.0003], ["Si", 0.6624, 0.3327, 0.9991], ["Si", 0.831, 0.6657, 0.0007], ["Si", 0.8323, 0.1637, 0.9984], ["C", 0.1636, 0.6626, 0.013], ["C", 0.3304, 0.9971, 0.0135], ["C", 0.1639, 0.1653, 0.0135], ["C", 0.3306, 0.4987, 0.0138], ["C", 0.4979, 0.8316, 0.0138], ["C", 0.4934, 0.3285, 0.0126], ["C", 0.6623, 0.6641, 0.0131], ["C", 0.8309, 0.9978, 0.0135], ["C", 0.6666, 0.1673, 0.0123], ["C", 0.8306, 0.4985, 0.0133], ["C", 0.9977, 0.8319, 0.0138], ["C", 0.9967, 0.3313, 0.0126], ["Si", 0.1661, 0.6657, 0.0542], ["Si", 0.3328, 0.9996, 0.0542], ["Si", 0.1664, 0.1665, 0.0543], ["Si", 0.333, 0.4998, 0.0545], ["Si", 0.4996, 0.8328, 0.0544], ["Si", 0.4983, 0.3319, 0.054], ["Si", 0.6656, 0.6662, 0.0543], ["Si", 0.8329, 0.9998, 0.0543], ["Si", 0.6672, 0.1672, 0.0538], ["Si", 0.833, 0.4994, 0.0542], ["Si", 0.9996, 0.833, 0.0546], ["Si", 0.999, 0.3328, 0.0539], ["C", 0.1667, 0.5, 0.068], ["C", 0.3333, 0.8333, 0.068], ["C", 0.1667, 1.0, 0.068], ["C", 0.3333, 0.3333, 0.068], ["C", 0.5, 0.6667, 0.068], ["C", 0.5, 0.1667, 0.068], ["C", 0.6667, 0.5, 0.068], ["C", 0.8333, 0.8333, 0.068], ["C", 0.6667, 1.0, 0.068], ["C", 0.8333, 0.3333, 0.068], ["C", 0.0, 0.6667, 0.068], ["C", 0.0, 0.1667, 0.068], ["Si", 0.1667, 0.5, 0.109], ["Si", 0.3333, 0.8333, 0.109], ["Si", 0.1667, 1.0, 0.109], ["Si", 0.3333, 0.3333, 0.109], ["Si", 0.5, 0.6667, 0.109], ["Si", 0.5, 0.1667, 0.109], ["Si", 0.6667, 0.5, 0.109], ["Si", 0.8333, 0.8333, 0.109], ["Si", 0.6667, 1.0, 0.109], ["Si", 0.8333, 0.3333, 0.109], ["Si", 0.0, 0.6667, 0.109], ["Si", 0.0, 0.1667, 0.109], ["C", 0.1667, 0.6667, 0.1226], ["C", 0.3333, 0.0, 0.1226], ["C", 0.1667, 0.1667, 0.1226], ["C", 0.3333, 0.5, 0.1226], ["C", 0.5, 0.8333, 0.1226], ["C", 0.5, 0.3333, 0.1226], ["C", 0.6667, 0.6667, 0.1226], ["C", 0.8333, 0.0, 0.1226], ["C", 0.6667, 0.1667, 0.1226], ["C", 0.8333, 0.5, 0.1226], ["C", 0.0, 0.8333, 0.1226], ["C", 0.0, 0.3333, 0.1226], ["Si", 0.1667, 0.6667, 0.1635], ["Si", 0.3333, 0.0, 0.1635], ["Si", 0.1667, 0.1667, 0.1635], ["Si", 0.3333, 0.5, 0.1635], ["Si", 0.5, 0.8333, 0.1635], ["Si", 0.5, 0.3333, 0.1635], ["Si", 0.6667, 0.6667, 0.1635], ["Si", 0.8333, 0.0, 0.1635], ["Si", 0.6667, 0.1667, 0.1635], ["Si", 0.8333, 0.5, 0.1635], ["Si", 0.0, 0.8333, 0.1635], ["Si", 0.0, 0.3333, 0.1635], ["C", 1.0, 0.5, 0.1769], ["C", 0.1667, 0.8333, 0.1769], ["C", 0.0, 0.0, 0.1769], ["C", 0.1667, 0.3333, 0.1769], ["C", 0.3333, 0.6667, 0.1769], ["C", 0.3333, 0.1667, 0.1769], ["C", 0.5, 0.5, 0.1769], ["C", 0.6667, 0.8333, 0.1769], ["C", 0.5, 1.0, 0.1769], ["C", 0.6667, 0.3333, 0.1769], ["C", 0.8333, 0.6667, 0.1769], ["C", 0.8333, 0.1667, 0.1769], ["Si", 1.0, 0.5, 0.2179], ["Si", 0.1667, 0.8333, 0.2179], ["Si", 0.0, 0.0, 0.2179], ["Si", 0.1667, 0.3333, 0.2179], ["Si", 0.3333, 0.6667, 0.2179], ["Si", 0.3333, 0.1667, 0.2179], ["Si", 0.5, 0.5, 0.2179], ["Si", 0.6667, 0.8333, 0.2179], ["Si", 0.5, 1.0, 0.2179], ["Si", 0.6667, 0.3333, 0.2179], ["Si", 0.8333, 0.6667, 0.2179], ["Si", 0.8333, 0.1667, 0.2179], ["C", 0.1667, 0.6667, 0.2316], ["C", 0.3333, 0.0, 0.2316], ["C", 0.1667, 0.1667, 0.2316], ["C", 0.3333, 0.5, 0.2316], ["C", 0.5, 0.8333, 0.2316], ["C", 0.5, 0.3333, 0.2316], ["C", 0.6667, 0.6667, 0.2316], ["C", 0.8333, 0.0, 0.2316], ["C", 0.6667, 0.1667, 0.2316], ["C", 0.8333, 0.5, 0.2316], ["C", 0.0, 0.8333, 0.2316], ["C", 0.0, 0.3333, 0.2316], ["H", 0.1667, 0.6667, 0.2547], ["H", 0.3333, 0.0, 0.2547], ["H", 0.1667, 0.1667, 0.2547], ["H", 0.3333, 0.5, 0.2547], ["H", 0.5, 0.8333, 0.2547], ["H", 0.5, 0.3333, 0.2547], ["H", 0.6667, 0.6667, 0.2547], ["H", 0.8333, 0.0, 0.2547], ["H", 0.6667, 0.1667, 0.2547], ["H", 0.8333, 0.5, 0.2547], ["H", 0.0, 0.8333, 0.2547], ["H", 0.0, 0.3333, 0.2547], ["O", 0.8309, 0.1578, 0.6308], ["Hf", 0.056, 0.0884, 0.7181], ["O", 0.733, 0.2313, 0.8324], ["O", 0.3273, 0.6512, 0.6295], ["O", 0.3289, 0.8835, 0.9148], ["O", 0.4319, 0.6629, 0.9136], ["O", 0.6882, 0.3588, 0.6291], ["Hf", 0.3157, 0.4796, 0.9362], ["O", 0.6001, 0.7451, 0.6742], ["Hf", 0.8278, 0.5084, 0.6571], ["O", 0.8412, 0.0109, 0.6738], ["O", 0.8212, 0.6643, 0.965], ["Hf", 0.4677, 0.8451, 0.9362], ["O", 0.9544, 0.13, 0.9017], ["O", 0.3411, 0.6639, 0.9643], ["O", 0.0072, 0.6069, 0.686], ["O", 0.6508, 0.6164, 0.9042], ["Hf", 0.2349, 0.8355, 0.8761], ["O", 0.9027, 0.4291, 0.7975], ["Hf", 0.1427, 0.9337, 0.8154], ["O", 0.3264, 0.1551, 0.6275], ["O", 0.1755, 0.8468, 0.7318], ["O", 0.6216, 0.7765, 0.7468], ["Hf", 0.5138, 0.1642, 0.8255], ["O", 0.9249, 0.8897, 0.7385], ["Hf", 0.0923, 0.3221, 0.882], ["O", 0.4982, 0.9916, 0.9655], ["O", 0.666, 0.8418, 0.9639], ["O", 0.6869, 0.8472, 0.6269], ["O", 0.7613, 0.6291, 0.7894], ["O", 0.5964, 0.426, 0.7417], ["Hf", 0.8431, 0.6686, 0.8841], ["O", 0.2928, 0.349, 0.9011], ["O", 0.0217, 0.9015, 0.6832], ["O", 0.7785, 0.0208, 0.7793], ["O", 0.3235, 0.1101, 0.7981], ["O", 0.8024, 0.5471, 0.8489], ["O", 0.5531, 0.954, 0.6956], ["O", 0.6528, 0.9256, 0.9113], ["O", 0.7866, 0.4853, 0.9114], ["Sc", 0.3265, 0.2223, 0.8733], ["Hf", 0.9609, 0.4022, 0.7168], ["Hf", 0.017, 0.2207, 0.6604], ["O", 0.656, 0.3498, 0.964], ["O", 0.9722, 0.2135, 0.7134], ["O", 0.46, 0.5837, 0.8482], ["Sc", 0.5748, 0.7422, 0.8816], ["O", 0.3354, 0.0201, 0.8494], ["Hf", 0.4195, 0.5427, 0.66], ["O", 0.1238, 0.653, 0.8473], ["O", 0.9804, 0.9513, 0.803], ["O", 0.1731, 0.3362, 0.6298], ["O", 0.0017, 0.5317, 0.6295], ["O", 0.8353, 0.6746, 0.6281], ["Hf", 0.7736, 0.4716, 0.7683], ["Hf", 0.5086, 0.7623, 0.7129], ["O", 0.0451, 0.6961, 0.9019], ["O", 0.3933, 0.7866, 0.8623], ["Hf", 0.4038, 0.2644, 0.7673], ["Hf", 0.2915, 0.6197, 0.8348], ["O", 0.7393, 0.36, 0.6899], ["Hf", 0.1783, 0.6946, 0.76], ["O", 0.6223, 0.7519, 0.8051], ["O", 0.0048, 0.991, 0.6297], ["O", 0.9286, 0.3756, 0.8825], ["O", 0.3886, 0.1261, 0.6851], ["O", 0.6054, 0.301, 0.7904], ["O", 0.12, 0.416, 0.8423], ["Hf", 0.9798, 0.5057, 0.921], ["O", 0.2988, 0.1332, 0.9633], ["Sc", 0.9651, 0.7437, 0.7138], ["O", 0.1765, 0.3418, 0.9649], ["Sc", 0.5295, 0.841, 0.7814], ["O", 0.5109, 0.515, 0.6266], ["O", 0.0512, 0.4084, 0.6749], ["O", 0.1528, 0.8236, 0.9651], ["O", 0.5171, 0.9946, 0.6287], ["O", 0.2244, 0.1933, 0.7428], ["O", 0.4969, 0.3272, 0.8447], ["Hf", 0.9222, 0.4505, 0.8413], ["O", 0.7988, 0.2946, 0.7487], ["O", 0.4641, 0.1531, 0.7367], ["O", 0.1359, 0.1749, 0.8569], ["O", 0.8389, 0.1479, 0.963], ["O", 0.2659, 0.86, 0.6773], ["Hf", 0.5804, 0.5425, 0.8197], ["O", 0.3177, 0.6901, 0.7938], ["Hf", 0.8097, 0.844, 0.7778], ["Hf", 0.9924, 0.9873, 0.8774], ["O", 0.4613, 0.4329, 0.6874], ["O", 0.7902, 0.8211, 0.8663], ["O", 0.1341, 0.5116, 0.7398], ["O", 0.1128, 0.7752, 0.7916], ["O", 0.988, 0.4966, 0.9634], ["Hf", 0.5438, 0.3171, 0.7041], ["O", 0.2038, 0.0387, 0.8977], ["O", 0.9987, 0.9964, 0.9646], ["O", 0.3939, 0.8165, 0.742], ["O", 0.1689, 0.8321, 0.6291], ["O", 0.1546, 0.1671, 0.6784], ["Hf", 0.8315, 0.8212, 0.6583], ["O", 0.7885, 0.6459, 0.6827], ["O", 0.0509, 0.8525, 0.8564], ["O", 0.1478, 0.4734, 0.9139], ["O", 0.9425, 0.5884, 0.7421], ["O", 0.5475, 0.0309, 0.7955], ["O", 0.326, 0.6324, 0.687], ["Hf", 0.7565, 0.1899, 0.7879], ["Hf", 0.2151, 0.0151, 0.6579], ["Hf", 0.6509, 0.9749, 0.6553], ["O", 0.9381, 0.8782, 0.9158], ["Hf", 0.6703, 0.5161, 0.9419], ["O", 0.4343, 0.4332, 0.7917], ["Hf", 0.3729, 0.9675, 0.7142], ["Hf", 0.1513, 0.9687, 0.9399], ["O", 0.4882, 0.495, 0.9634], ["Hf", 0.1815, 0.6606, 0.6602], ["Hf", 0.8304, 0.9952, 0.9373]]}, "definitions": "The barrier for holes is the channel's valence edge less the insulator's, and that for electrons is the insulator's conduction edge less the channel's. By our own rule, the glass's valence edge passes over one filled level for every 20 anions, which in oxides usually puts it 0.2 to 0.7 eV under the highest, and with nitrogen can put it further. Its conduction edge passes over up to as many empty levels that are spread over fewer than ten atoms.", "run_times": ["r²SCAN and HSE06 on the channel's crystal (8 atoms): 8 s on 16 vCPUs (Intel Xeon).", "melt, quench and vibrations of the glass with PET-MAD, 6 runs (106 atoms): 2,211 to 2,326 s each on 4 vCPUs (AMD EPYC).", "r²SCAN relaxation of the glass in the DFT code, 6 runs (106 atoms): 157 to 809 s each on 16 vCPUs (AMD EPYC, Intel Xeon).", "levels of the glass in the DFT code, once with HSE06 and twice with dielectric-dependent PBE0, 6 runs (106 atoms): 526 to 819 s each on 16 vCPUs (AMD EPYC, Intel Xeon).", "melt and quench of the insulator on the channel with PET-MAD, 10 runs (286 atoms): 603 to 2,320 s each on 16 vCPUs (AMD EPYC, Intel Xeon).", "r²SCAN relaxation of the stack in the DFT code, 10 runs (382 atoms): 383 to 850 s each on 16 vCPUs (AMD EPYC, Intel Xeon)."]}